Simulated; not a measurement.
{"formula": "Ca3(BO3)2", "space_group": "R-3c", "property": "point defect", "of": {"defect": "interstitial H"}, "method": {"name": "DD-RSH-CAM supercell at one k-point, with the atoms held where r²SCAN left them after a search in PBEsol, and corrected for its size", "program": "VASP 6.6.1, with our DFT code for the band gap and the permittivities, and pydefect 0.10.1 for the correction", "known_error": "Hydrogen's levels were 0.13 eV from measured ones on average in eight semiconductors, though in wide gaps it came out deep where a shallow state is also seen."}, "notes": ["Charges from +1 to −1 were calculated, in a supercell of 88 atoms whose images lie 10.7 Å apart. There, at one mean-value k-point, away from Γ, VASP relaxed ten defect structures with PBEsol, and then, with r²SCAN, the best at each charge that the defect held. A relaxation stops, often at its first step in the second functional, once it is predicted to gain under 4 meV more in the first or 8 meV in the second, and that gain is counted. One that runs out of steps may have up to 50 meV left. The size correction (after Kumagai and Oba) uses a static permittivity of 9.1 to 12.4 by axis.", "Only its likeliest places were calculated, so a lower one may have been missed. Only the nearest neighbours are listed, so longer bonds may be left out.", "In our tests on nine oxides of Zn, Cd or main-group metals, DD-RSH-CAM's gap was always wider than the measured one, by 0.7 eV on average. So this gap may be too wide, and levels may lie nearer one edge or both than is given.", "The remaining notes are on the crystal's structure and ground state.", "The gap in r²SCAN is typically 20 to 30% too narrow, by our tests."], "caution": "The crystal's structure or ground state is in some doubt; see the notes after the results.", "structure": {"cell": {"a": 8.624, "c": 11.773}, "sites": [["Ca", "18e", 0.3586, 0, 0.25], ["B", "12c", 0, 0, 0.1174], ["O", "36f", 0.0129, 0.1663, 0.385]], "relaxed_in": "r²SCAN", "starting_structure": "a measured one from the Crystallography Open Database"}, "values": {"host_band_gap_eV": 8.79, "stable_charges": [1, -1], "transition_levels": [{"charges": "+1/-1", "above_valence_band_eV": 5.3, "below_conduction_band_eV": 3.5}]}, "ground_state": {"method": "r²SCAN", "program": "our DFT code", "energy_above_hull_meV_per_atom": 0, "magnetic_order": "none"}, "notes_on_the_results": {"notes": ["VASP then ran DD-RSH-CAM on three of the defect's structures and on the perfect cell, with the atoms held. Those are the states that were stable in r²SCAN or might become so, and the hybrid hasn't tested any other charge. The valence-band top is the perfect cell's highest level, moved by r²SCAN's step from its k-point to the true top, and the gap of 8.8 eV is DD-RSH-CAM's by our DFT code. DD-RSH-CAM's share of exact exchange falls from 100% at short range to 33% at long range, which is the inverse of the crystal's electronic permittivity, and is half way between at 0.3 Å.", "As the Fermi level rises through the gap, the defect's charge goes from +1 to −1. (+1/−1) lies 5.30 eV above the valence-band top and 3.50 eV below the conduction-band bottom. It takes more than one electron at once (negative U), and there the charge 0 lies 1.45 eV higher.", "Counting from the valence-band top, the study from r²SCAN's energies, in HSE06's gap of 6.8 eV, has (+1/−1) at 3.61 eV. That puts (+1/−1) 3.15 eV below HSE06's conduction-band bottom.", "At a charge of +1, it has 1 O at 1.04 Å. At a charge of −1, it has 2 B at 1.34 to 1.37 Å.", "The remaining notes are on the crystal's structure and ground state.", "Learned potentials relaxed some other structures of this formula and put them higher, and DFT didn't calculate them, so one may still be lower."]}, "run_times": {"this_property": ["Our DFT code, r²SCAN DFPT permittivity and Born charges with their ground state (22 atoms, 50 k-points, further k-points of its own for the field's response): 7 s on 16 vCPUs (AMD EPYC).", "Our DFT code, RPA@r²SCAN dielectric matrix at one q-point with its ground state (22 atoms, 4 k-points, 1,054 empty bands, 150 eV screening cutoff): 21 s on 16 vCPUs (AMD EPYC).", "Our DFT code, DD-RSH-CAM single point (22 atoms, 3×3×3 k-mesh): 28 s on 16 vCPUs (AMD EPYC).", "Our DFT code, DD-RSH-CAM's screened stand-in single point with band energies (22 atoms, 3×3×3 k-mesh, bands at 1 k-point): 36 s on 16 vCPUs (AMD EPYC).", "Our DFT code, r²SCAN single point (22 atoms, 50 k-points): 4 s on 4 vCPUs (AMD EPYC 9R45).", "Our DFT code, HSE06 single point with band energies (22 atoms, 3×3×3 k-mesh, bands at 1 k-point): 49 s on 16 vCPUs (AMD EPYC).", "Our DFT code, r²SCAN single point with band energies (22 atoms, 108 k-points, bands at 4 k-points): 10 s on 4 vCPUs (AMD EPYC).", "Our DFT code, r²SCAN DFPT Γ-point phonons, permittivity and Born charges with their ground state (22 atoms, 50 k-points, further k-points of its own for the field's response): 35 s on 16 vCPUs (AMD EPYC).", "pydefect, finite-size charge corrections, 12 runs: 2 to 3 s each on 4 vCPUs, summing to 30 s.", "Its runs, timed or not, include those on the perfect crystal, and the semilocal search for the defect's structures."]}}